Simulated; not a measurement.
{"formula": "SrBiO3", "space_group": "R3", "property": "surface energy and band edges", "of": {"face": "(1 0 -1 1)", "terminations": ["O, with Bi at 0.18 Å beneath it as cut", "Sr, with O at 0.64 Å and O at 1.05 Å beneath it as cut"]}, "method": {"name": "r²SCAN on a slab", "program": "dft"}, "notes": ["The cut breaks 12.0 Sr–O (2.40 to 2.59 Å) and 6.0 Bi–O (2.37 to 2.41 Å) bonds per nm², for the two new faces together.", "The slab's two sides differ, so its energy and stress are their means, and any pair of numbers is in the order of the terminations.", "The slab is bare and stoichiometric. A learned potential (PET-OMat) chose its cut.", "The values leave out spin–orbit coupling.", "The remaining notes are on the crystal's structure and ground state.", "The gap in r²SCAN is typically 20 to 30% too narrow, by our tests."], "caution": "Some of these results are doubtful; see the notes after them.", "structure": {"cell": {"a": 6.001, "c": 15.801}, "sites": [["Sr", "3a", 0, 0, 0], ["Sr", "3a", 0, 0, 0.2686], ["Bi", "3a", 0, 0, 0.4842], ["Bi", "3a", 0, 0, 0.7834], ["O", "9b", 0.0628, 0.388, 0.066], ["O", "9b", 0.068, 0.7305, 0.55]], "relaxed_in": "r²SCAN", "starting_structure": "a calculated one from the Alexandria database", "slab": {"atoms": 50, "thickness_A": 24.7, "surface_cell": {"a": 6.0, "b": 6.3, "gamma": 118.4}}}, "values": {"mean_surface_energy_J_per_m2": null, "ionisation_energy_eV": null, "electron_affinity_eV": null}, "ground_state": {"method": "r²SCAN", "program": "dft", "energy_above_hull_meV_per_atom": 39, "magnetic_order": "none"}, "notes_on_the_results": {"notes": ["Those differ slightly, which adds to the error of any difference between the runs, and can by itself fail a check.", "As cut, the slab has an electric field inside, from a polar cut or from charge that passes between its sides, and it wasn't relaxed. Another termination of this face needn't have one. Such a field tilts a slab's levels, and makes its energy depend on its thickness. So its figures are unreliable, and none is given as a value.", "The remaining notes are on the crystal's structure and ground state.", "The crystal lies 39 meV per atom above another structure of this formula, a measured one (COD 1008815) in space group P2_1/c."], "on_the_method": {"known_error": "None applies, since it gives no value."}}, "run_times": {"this_property": ["The learned potential PET-OMat, first guess at the structure, which DFT may not use (10 atoms): 11 s on 4 vCPUs (AMD EPYC).", "The learned potential PET-OMat, screening and relaxations of candidate slabs, 6 runs (at most 128 atoms): from 66 s (1 face) to 5.9 min (14 faces) on 16 vCPUs, summing to 15 min.", "r²SCAN single point, 28 runs: from 12 s (20 atoms, 64 k-points) to 14 min (120 atoms, 36 k-points, cell with vacuum) on 16 vCPUs (AMD EPYC), summing to 72 min.", "r²SCAN single point, 9 runs: from 12 s (10 atoms, 80 k-points) to 35 s (40 atoms, 4 k-points, cell with vacuum) on 4 vCPUs (AMD EPYC), summing to 2.8 min.", "r²SCAN single point, 2 runs (40 atoms, cell with vacuum): 27 s (16 k-points) and 80 s (81 k-points) on 16 vCPUs (AMD EPYC).", "r²SCAN relaxation in a fixed cell, 5 runs (cell with vacuum): from 32 s (40 atoms, 6 k-points, 7 steps) to 13 min (120 atoms, 18 k-points, 10 steps) on 16 vCPUs (AMD EPYC), summing to 21 min.", "r²SCAN single point with band energies (60 atoms, 12 k-points, bands at 20 k-points, cell with vacuum): 93 s on 16 vCPUs (AMD EPYC).", "r²SCAN single point with band energies, 2 runs (10 atoms, bands at 1 k-point): 6 s (50 k-points) and 8 s (4×4×4 k-mesh) on 4 vCPUs (AMD EPYC).", "HSE06 single point with band energies (10 atoms, 4×4×4 k-mesh, bands at 1 k-point): 19 s on 16 vCPUs (AMD EPYC).", "HSE06 single point (40 atoms, 4 k-points, cell with vacuum): 45 s on 16 vCPUs (AMD EPYC).", "Together these used 30 vCPU-hours.", "These runs were for 9 cuts of its faces together."]}}